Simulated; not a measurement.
{"formula": "NaBaPdH3", "space_group": "P6_3/mmc", "property": "lattice thermal conductivity", "of": {"temperature_K": 300}, "method": {"name": "the phonons' Boltzmann equation with three-phonon, four-phonon and isotope scattering, and wave-like tunnelling between branches, on forces from r²SCAN", "program": "The DFT code, phono3py 4.13 and FourPhonon 1.3, with our own scripts for the force constants", "known_error": "In our tests near 300 K, some in PBEsol, crystals that were too anharmonic for this method or had imaginary modes came out at 0.3 to 4 times the measured value."}, "notes": ["Wavevectors q are in the reciprocal axes of the conventional cell.", "The remaining notes are on the crystal's structure and ground state.", "The gap in r²SCAN is typically 20 to 30% too narrow, by our tests."], "caution": "Some of these results are doubtful; see the notes after them.", "structure": {"cell": {"a": 6.066, "c": 6.055}, "sites": [["Na", "2a", 0, 0, 0], ["Ba", "2c", "1/3", "2/3", 0.25], ["Pd", "2d", "1/3", "2/3", 0.75], ["H", "6h", 0.8312, 0.6624, 0.25]], "relaxed_in": "r²SCAN", "starting_structure": "a calculated one from the Materials Project"}, "values": {"conductivity_W_per_m_K": null}, "ground_state": {"method": "r²SCAN", "program": "dft", "energy_above_hull_meV_per_atom": 0, "magnetic_order": "none"}, "notes_on_the_results": {"notes": ["The conductivity isn't settled, since in displacements as large as thermal motion's at 300 K the cubic forces are 34.1% of the harmonic ones, and we trust force constants of the lattice at rest only up to 30%. The fitted force constants give no imaginary phonon.", "Its phonons' widths are on average 33.6% of their frequencies, counting none as over 100%, where we trust this perturbation theory only up to 8%. Without four-phonon scattering, whose calculated rates are unsure once they are so high, the mean width would be 19.0%. The solution itself came to 0.98 W/(m K), as a mean over directions. That and the figures below may be far off, and count as no values. In our tests, crystals that were too anharmonic mostly came out at 0.4 to 0.9 times their measured conductivities, but CuI at 4 times. The force constants were fitted to the forces in 62 randomly displaced supercells, with Born charges found by perturbation theory with r²SCAN.", "By direction, the solution came to 0.66 W/(m K) in the plane of a and b, and 1.64 along c.", "The heat capacity is 1.88 MJ/(m³ K). In displacements as large as classical thermal motion's, the cubic forces are 34% of the harmonic ones. The strongest bonds set that figure, which says little of a loosely held atom. Over all the modes, most of which carry little heat, the phonons' widths are on average 33.6% of their frequencies, and would be 19.0% without four-phonon scattering. Four-phonon collisions make 42% of the scattering of those that carry the heat.", "Half of the heat is carried by phonons below 88 cm⁻¹, and nine tenths below 196, in a spectrum that reaches 1561 and whose widest gap runs from 676 to 1394. Half is carried by free paths of over 3.0 nm, in modes that hold 2.8% of the heat capacity. Half is carried by phonons that are faster than 3.1 km/s, and half by those that live longer than 0.74 ps. These medians follow whichever modes still carry the heat, so more scattering can raise them. Those figures are of the mean over directions. In the worst one, half of the heat is carried by modes that hold 0.53% of the heat capacity, and the carriers' velocities have a median component that way of 1.5 km/s, and their lifetimes a median of 1.5 ps. In the best, those are 2.1%, 3.6 km/s and 0.70 ps.", "By frequency, in steps of 25 cm⁻¹ from zero, the shares of the heat are 9, 29, 8, 5, 8, 13, 9, 10 and 4%, with 5% above 225. By branch, counted from the lowest at each wavevector, the first 6 carry 15, 11, 15, 1, 4 and 1%, and the other 30 together 52%.", "These are the 8 modes with the largest shares of the heat on this mesh of 729 wavevectors, each with its number of equivalent wavevectors, its frequency, speed and lifetime, and their joint share: branch 3 at q = (1/9, 0, 1/9), ×12, 31 cm⁻¹, 3.1 km/s, 4.8 ps, 3.7%; branch 3 at q = (0, 0, 1/9), ×2, 25 cm⁻¹, 3.9 km/s, 15 ps, 3.4%; branch 3 at q = (1/9, 0, 0), ×6, 28 cm⁻¹, 3.7 km/s, 4.8 ps, 3.1%; branch 2 at q = (1/9, 0, 1/9), ×12, 23 cm⁻¹, 2.5 km/s, 5.5 ps, 2.8%; branch 1 at q = (2/9, 1/9, 1/9), ×24, 30 cm⁻¹, 3.5 km/s, 1.5 ps, 2.2%; branch 1 at q = (1/9, 1/9, 1/9), ×12, 27 cm⁻¹, 3.3 km/s, 2.6 ps, 1.9%; branch 14 at q = (1/3, 2/9, 1/3), ×24, 135 cm⁻¹, 4.5 km/s, 0.77 ps, 1.8%; branch 14 at q = (1/3, 1/9, 1/3), ×24, 138 cm⁻¹, 4.6 km/s, 0.70 ps, 1.7%. The modes nearest Γ also stand for the longer waves that the mesh misses, so their shares, and those of the lowest frequencies, depend on the mesh. The four-phonon rates are sampled at random, so the lifetime and share of a mode that is scattered mostly that way can be far off.", "It would be 82% higher without four-phonon scattering, the same with one isotope of each element, and 2% lower by relaxation times, which treat every collision as resisting the flow. Tunnelling between modes gives 31% of it, or 0.31 W/(m K), which is left out of the shares of the heat above. Our own correction for the longest sound waves, which phono3py's mesh samples poorly, gives 5% of the conductivity. In grains of 100 nm, whose walls scatter every phonon, it is 0.94 W/(m K), or 96% as much. That includes 0.31 W/(m K) of tunnelling, which was calculated again with the walls' scattering added to the modes' widths. Of the heat in those grains, tunnelling aside, half is carried below 102 cm⁻¹ and nine tenths below 196, and the lowest three branches carry 39%. With tunnelling, the conductivity within such a grain is 0.64 W/(m K) along a, 0.64 along b and 1.55 along c. Tunnelling isn't calculated again for the mean values without four-phonon scattering and with one isotope of each element, but is held at 0.31 W/(m K).", "By the fitted force constants, the lowest optical mode at Γ is 62 cm⁻¹, moving the atoms mostly perpendicular to c, with 69% of its kinetic energy on Pd and 31% on Ba; and the lowest mode of the waves that double the cell, at M, is 13 cm⁻¹, moving the atoms mostly along c, with 47% of its kinetic energy on Na, 27% on Ba and 19% on Pd. Under 40 cm⁻¹ the fit can be off by tens of cm⁻¹, and can hide a weak instability. A mode can be low because its atoms are heavy, so these shares needn't show which atom is held most loosely.", "At 300 K its phonons are strongly damped. Heat then also shifts their frequencies, which is left out, and can change the value by a third or more. The widths and the four-phonon share may be too high, and the conductivity too low, since the crystal has stiff bonds, with phonons up to 1561 cm⁻¹, and where such bonds swing, as in a molecular ion, this method can overstate four-phonon scattering. Hydrogen's zero-point motion is large, and its effect on the force constants is left out. In our test, r²SCAN gave LiH 1.5 times its measured conductivity, and NaH 3 times a pressed pellet's.", "In its harmonic spectrum, by frozen waves, a mode at Γ or on the zone's boundary is too soft, beside the calculation's noise, to be sure of its frequency or that it's real."]}, "run_times": {"this_property": ["Drawing of randomly displaced supercells: 1 s on 4 vCPUs (AMD EPYC).", "r²SCAN single point, 52 runs: from 6 s (48 atoms, 2×2×2 k-mesh) to 20 s (60 atoms, 18 k-points) on 16 vCPUs, summing to 8.7 min.", "r²SCAN single point, 14 runs (36 atoms): from 12 s (2×2×2 k-mesh) to 20 s (12 k-points) on 4 vCPUs (AMD EPYC), summing to 3.4 min.", "r²SCAN DFPT permittivity and Born charges with their ground state (12 atoms, 5×5×5 k-mesh, further k-points of its own for the field's response): 14 s on 16 vCPUs (AMD EPYC).", "phono3py and FourPhonon, phonon Boltzmann transport with three-phonon scattering and randomly sampled four-phonon processes, after a fit of force constants to given forces (12 atoms, 729 three-phonon q-points): 2.8 min on 16 vCPUs (AMD EPYC).", "Together these used 3.3 vCPU-hours."]}}